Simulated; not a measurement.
{"fragment": "cyclo[CH2CH2CH2CH2CH2]", "formula": "C5H10", "face": "Mo₃Si(110)", "about": "Part of a network of reactions for the thermal atomic layer deposition of Mo3Si on itself. The slab was cut from the crystal at rev-vdW-DF2's lattice (a = 4.891 Å), and is 6.7 Å thick, with its lowest 44% of atoms held and Si outermost. In rev-vdW-DF2 it had the lowest surface energy of 15 endings of 5 low-index faces that aren't polar, each in its smallest cell, at chemical potentials midway between those of the film's equilibria with its two neighbouring solids. In rev-vdW-DF2's tests of this slab with Cl, CO and an adatom, a finer k-mesh than the energies' moved an energy of adsorption by up to 0.008 eV (0.5%), a wider cell (where the site was the same) by 0.005 eV (0.3%), and more held layers by 0.05 eV (3.1%), where the percentages are of those energies' mean size.", "method": "Plane-wave PAW DFT. rev-vdW-DF2 made the structures and vibrations, from starts that learned potentials proposed, and r²SCAN+rVV10, optB88-vdW and RPBE are single points on those structures. optB88-vdW is close kin to rev-vdW-DF2, so their agreement shows little, and RPBE has no dispersion, so it binds large fragments too weakly. A star marks what is adsorbed. Each fragment is alone in its cell on a clean face, where a film that grows is crowded and rough. Energies are electronic, with no zero-point energy unless they say so. The slab is Mo48Si24, with its lowest 32 atoms held, in a cell of 1.35 nm² by 25 Å, with a dipole correction. Its k-mesh is 2×2 shifted for structures and 3×3 shifted for energies, which are extrapolated from a Gaussian smearing of 0.2 eV. Each energy had a search for lower electronic states. rev-vdW-DF2's also tested for a magnet, and the other methods have spin only where it found one. Free molecules and solids were relaxed in rev-vdW-DF2 too, in cells and meshes of their own, and each method has one cutoff for them and the slab. Atoms count as bonded within 1.22 times the sum of their covalent radii plus 0.1 Å, and hollows of different stacking aren't told apart. Wavenumbers are with the slab held still, so by the reduced mass the stretch of a bond to one of its atoms is too low, by up to about half where that atom is much the lighter.", "search": "The learned potential PET-MAD relaxed 112 starts, which were made by docking it at random sites. It then tried 96 changes to the lowest. Another learned potential relaxed 144 more starts. DFT relaxed 4 of the proposed structures.", "known_errors": ["Against 9 binding energies of H, O and small molecules on Ru, Rh and Ir, derived from measurements, the mean absolute error was 0.33 eV (29% of the mean size) in rev-vdW-DF2, 0.49 (43%) in r²SCAN+rVV10, 0.33 (29%) in optB88-vdW and 0.29 (25%) in RPBE. In rev-vdW-DF2, all of them were too strong. RPBE's error is mostly that of NH₃ and two alkanes, which it binds too weakly or not at all. In rev-vdW-DF2, 7 differences between them of over 0.2 eV (0.61 on average) were 25% off, and 100% had the right sign. So rev-vdW-DF2 missed our pass mark (0.2 eV and 25%, with differences under 50% off and 85% right in sign). Trends between faces are barely tested. No measured case had a halogen, a precursor or a large ligand, or was on Mo or a compound.", "A random 75 early fragments were searched again, about three times as hard and from another seed. In rev-vdW-DF2 that found a state over 0.1 eV lower (3% of a mean formation energy) in 6 of them, by at most 0.8 eV. The larger ones among them had had about 50 to 65 starts on PET-MAD, where later ones have 112."], "adsorption_energy_eV": {"reaction": "cyclo[CH2CH2CH2CH2CH2](g) → cyclo[CH2CH2CH2CH2CH2]*", "rev-vdW-DF2": -0.48, "r²SCAN+rVV10": -0.52, "optB88-vdW": -0.57, "RPBE": 0.25, "range": "0.82 eV, 180% of their mean size (0.09 eV without RPBE)", "signs": "differ, but only by RPBE's"}, "formation_energy_eV": {"reaction": "5 CH4(g) → cyclo[CH2CH2CH2CH2CH2]* + 5 H2(g)", "rev-vdW-DF2": 2.97, "r²SCAN+rVV10": 3.41, "optB88-vdW": 2.91, "RPBE": 4.35, "range": "1.44 eV, 42% of their mean size (0.50 eV without RPBE)", "signs": "agree"}, "desorption": {"about": "Whole, by detailed balance with an ideal gas, assuming that every collision sticks with no barrier, on 15 sites a nm². It may react sooner. The adsorbate's atoms vibrate harmonically on a rigid slab, with imaginary modes and those under 50 cm⁻¹ raised to that, which understates the entropy of what is loosely bound.", "°C": [200, 300, 400], "rev-vdW-DF2_zero_point_change_on_adsorbing_eV": -0.01, "free_energy_of_adsorption_at_10_Pa_eV": {"rev-vdW-DF2": [0.68, 0.91, 1.15], "r²SCAN+rVV10": [0.65, 0.88, 1.11], "optB88-vdW": [0.6, 0.83, 1.06]}, "log10_rate_constant_per_s": {"rev-vdW-DF2": [11.2, 12.0, 12.5], "r²SCAN+rVV10": [10.9, 11.7, 12.2], "optB88-vdW": [10.3, 11.3, 11.9], "range": [0.9, 0.7, 0.6]}, "unbound_at_this_structure_or_too_weakly_bound_for_a_rate_in": ["RPBE"]}, "in_rev-vdW-DF2": {"bonded": "no bond to the slab", "bonds_to_the_slab_Å": "none, and the nearest contact is 2.35 Å", "own_bonds_Å": {"C1–C4": 1.55, "C4–C7": 1.54, "C7–C10": 1.53, "C1–C13": 1.54, "C10–C13": 1.53}, "bader_charge_e": -0.04, "bader_charges_e": {"C1": 0.03, "C4": 0.03, "C7": 0.03, "C10": 0.04, "C13": 0.03}, "work_function_eV": {"clean": 4.7, "with_it": 4.44}, "largest_move_of_a_slab_atom_Å": 0.03, "wavenumbers_cm-1": "22 35 54 66 77 103 112 279 536 606 737 798 842 870 884 895 930 963 1011 1027 1137 1149 1176 1188 1221 1242 1263 1282 1298 1300 1365 1427 1431 1435 1454 2656 2909 2928 2933 2944 2964 2973 2982 2993 3001", "structure_Å": "C1 0.00 0.00 3.57; H2 0.22 0.17 4.63; H3 0.67 0.66 3.00; C4 0.20 -1.50 3.20; H5 0.92 -1.63 2.37; H6 0.61 -2.06 4.06; C7 -1.19 -2.03 2.83; H8 -1.32 -1.97 1.72; H9 -1.36 -3.09 3.10; C10 -2.18 -1.06 3.48; H11 -3.19 -1.10 3.03; H12 -2.28 -1.28 4.55; C13 -1.49 0.30 3.28; H14 -1.89 1.09 3.92; H15 -1.61 0.63 2.24"}, "run_times": ["a search for a fragment's poses with the learned potential PET-MAD (87 atoms): 571 s on 16 vCPUs (Intel Xeon).", "relaxations with a learned potential, and not DFT (87 atoms): 20 s on one shared H100.", "rev-vdW-DF2 relaxation of a slab, 5 runs (72 to 87 atoms): 31 to 548 s each on 16 vCPUs (AMD EPYC, Intel Xeon).", "rev-vdW-DF2 single point on a slab, with a search for lower electronic states, 3 runs (72 to 87 atoms): 15 to 591 s each on 16 vCPUs (AMD EPYC, Intel Xeon).", "r²SCAN+rVV10 single point on a slab, with a search for lower electronic states, 2 runs (72 to 87 atoms): 108 to 454 s each on 16 vCPUs (AMD EPYC, Intel Xeon).", "optB88-vdW single point on a slab, with a search for lower electronic states, 2 runs (72 to 87 atoms): 43 to 114 s each on 16 vCPUs (AMD EPYC).", "RPBE single point on a slab, with a search for lower electronic states, 2 runs (72 to 87 atoms): 35 to 75 s each on 16 vCPUs (AMD EPYC, Intel Xeon).", "rev-vdW-DF2 force constants of an adsorbate by finite differences in the DFT code, 3 runs (87 atoms): 561 to 709 s each on 16 vCPUs (AMD EPYC, Intel Xeon)."]}